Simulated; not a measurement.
{"formula": "Ba2SeS", "space_group": "I4_1/amd", "property": "infrared spectrum", "method": {"name": "r²SCAN+rVV10, from the harmonic vibrations at Γ and the Born charges, with the response to a field in r²SCAN", "program": "dft", "known_error": "In our tests of r²SCAN on 200 measured infrared and Raman lines of 41 crystals, half of the frequencies were within 1.6% and nine in ten within 7%, soft ones worst, but no intensity was compared with a measurement."}, "notes": ["Only a few kinds of bond are examined in naming a mode's motion, so it may also stretch others.", "The lines are at their harmonic, transverse frequencies. Stability away from Γ wasn't calculated. Intensities are areas, averaged over directions and for a mole of the formula as it's written. A relative one has the largest as 100, and is null where symmetry forbids the line. Brackets give the direction of the field that is absorbed. Only the main shares of the kinetic energy are given.", "The remaining notes are on the crystal's structure and ground state.", "The gap in r²SCAN+rVV10 is typically 20 to 30% too narrow, by our tests."], "structure": {"origin_choice": 2, "cell": {"a": 6.506, "c": 12.989}, "sites": [["Ba", "8e", 0, 0.25, 0.1301], ["Se", "4a", 0, 0.75, 0.125], ["S", "4b", 0, 0.25, 0.375]], "relaxed_in": "r²SCAN+rVV10", "starting_structure": "a calculated one from the Alexandria database"}, "values": {"infrared_active_lines": 5, "strongest_line_cm-1": 128, "its_intensity_km_per_mol": 427, "total_intensity_km_per_mol": 1125, "highest_polar_longitudinal_frequency_cm-1": 239, "lines": [{"frequency_cm-1": 57, "symmetry": "Eg", "relative_intensity": null, "raman_active": true, "kinetic_energy": "Ba 69%, Se 28%"}, {"frequency_cm-1": 79, "symmetry": "Eu (⊥ c)", "relative_intensity": 8, "raman_active": false, "kinetic_energy": "Ba 80%, Se 19%"}, {"frequency_cm-1": 81, "symmetry": "Eg", "relative_intensity": null, "raman_active": true, "kinetic_energy": "Ba 87%"}, {"frequency_cm-1": 94, "symmetry": "A1g", "relative_intensity": null, "raman_active": true, "kinetic_energy": "Ba 100%"}, {"frequency_cm-1": 94, "symmetry": "B2u", "relative_intensity": null, "raman_active": false, "kinetic_energy": "Ba 100%"}, {"frequency_cm-1": 96, "symmetry": "B1g", "relative_intensity": null, "raman_active": true, "kinetic_energy": "Ba 72%, Se 27%"}, {"frequency_cm-1": 109, "symmetry": "A2u (∥ c)", "relative_intensity": 38, "raman_active": false, "kinetic_energy": "Se 77%, Ba 23%", "motion": "stretches Ba–Se"}, {"frequency_cm-1": 119, "symmetry": "B1g", "relative_intensity": null, "raman_active": true, "kinetic_energy": "Se 73%, Ba 27%", "motion": "stretches Ba–Se"}, {"frequency_cm-1": 128, "symmetry": "Eu (⊥ c)", "relative_intensity": 100, "raman_active": false, "kinetic_energy": "Se 52%, Ba 42%", "motion": "stretches Ba–Se"}, {"frequency_cm-1": 131, "symmetry": "Eg", "relative_intensity": null, "raman_active": true, "kinetic_energy": "Se 59%, Ba 39%", "motion": "stretches Ba–Se"}, {"frequency_cm-1": 147, "symmetry": "Eu (⊥ c)", "relative_intensity": 65, "raman_active": false, "kinetic_energy": "S 84%", "motion": "stretches Ba–S"}, {"frequency_cm-1": 150, "symmetry": "Eg", "relative_intensity": null, "raman_active": true, "kinetic_energy": "S 92%", "motion": "stretches Ba–S"}, {"frequency_cm-1": 179, "symmetry": "A2u (∥ c)", "relative_intensity": 52, "raman_active": false, "kinetic_energy": "S 92%", "motion": "stretches Ba–S"}, {"frequency_cm-1": 190, "symmetry": "B1g", "relative_intensity": null, "raman_active": true, "kinetic_energy": "S 99%", "motion": "stretches Ba–S"}]}, "ground_state": {"method": "r²SCAN+rVV10", "program": "dft", "energy_above_hull_meV_per_atom": 7, "magnetic_order": "none"}, "notes_on_the_results": {"notes": ["By symmetry, the optical modes are A1g + 3B1g + 4Eg, seen in Raman spectra alone; 2A2u + 3Eu, seen in infrared spectra alone; and B2u, seen in neither.", "The Born charges, as means over directions and each element's atoms, are 2.55 for Ba, −2.50 for Se and −2.60 for S."]}, "run_times": {"this_property": ["r²SCAN+rVV10 finite-difference Γ-point phonons with their ground state (8 atoms, 75 k-points): 46 s on 16 vCPUs (Intel Xeon).", "r²SCAN DFPT permittivity and Born charges with their ground state (8 atoms, 75 k-points, further k-points of its own for the field's response): 22 s on 16 vCPUs (AMD EPYC).", "Together these used 18 vCPU-minutes."]}}